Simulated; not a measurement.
{"formula": "Sr3Ca5Mn7FeO24", "space_group": "Cm", "property": "magnetic ground state among collinear orders", "method": {"name": "r²SCAN+U (U = 1.7 eV on Mn and 2.5 eV on Fe)", "program": "dft", "known_error": "On oxides and halides with a U in our tests, it told rightly whether a magnet has a net moment or is an antiferromagnet in 158 of 184, missed measured ordered moments by 0.3 μB on average, and gave an order to 10 of 11 that really have none. Its competing phases and elements may have used any of our builds. Put on one zero, their energies agreed within 0.13 meV per atom in nine of ten, but about one magnetic run in fifty ended in another state."}, "notes": ["The moments are spins alone, and a site's is that within a sphere whose radius is about 0.4 of its atom's shortest bond.", "A label such as Mn1 counts that element's sites, in the structure's order.", "The polarisation is averaged over about 0.1 eV.", "Moments that are too large can reverse the polarisation's sign, as they do in iron."], "caution": "Some of these results are doubtful; see the notes after them.", "structure": {"cell": {"a": 10.665, "b": 10.663, "c": 7.504, "beta": 90}, "sites": [["Sr", "2a", 0, 0, 0], ["Sr", "4b", 0.2493, 0.2502, 0.9977], ["Ca", "2a", 0.0002, 0, 0.513], ["Ca", "2a", 0.4987, 0, 0.0243], ["Ca", "2a", 0.4993, 0, 0.5026], ["Ca", "4b", 0.2503, 0.2505, 0.4988], ["Mn", "2a", 0.2512, 0, 0.7467], ["Mn", "2a", 0.7479, 0, 0.7467], ["Mn", "2a", 0.7498, 0, 0.2542], ["Mn", "4b", 0.4995, 0.2485, 0.7466], ["Mn", "4b", 0.4992, 0.2504, 0.2539], ["Fe", "2a", 0.2489, 0, 0.2536], ["O", "2a", 0.2211, 0, 0.5005], ["O", "2a", 0.2768, 0, 0.9977], ["O", "2a", 0.7188, 0, 0.9983], ["O", "2a", 0.7809, 0, 0.4988], ["O", "4b", 0.0005, 0.279, 0.9982], ["O", "4b", 0.1246, 0.1256, 0.7685], ["O", "4b", 0.1239, 0.3758, 0.2848], ["O", "4b", 0.1257, 0.1275, 0.2297], ["O", "4b", 0.1256, 0.3739, 0.7095], ["O", "4b", 0.3727, 0.3735, 0.2258], ["O", "4b", 0.3737, 0.1259, 0.7129], ["O", "4b", 0.3739, 0.3747, 0.7716], ["O", "4b", 0.3763, 0.1244, 0.2816], ["O", "4b", 0.4969, 0.2799, 0.4992]], "relaxed_in": "r²SCAN+U (U = 1.7 eV on Mn and 2.5 eV on Fe)", "starting_structure": "a calculated one from the Alexandria database"}, "values": {"magnetic_order": "ferrimagnetic", "kind_of_order_is_decided_in_this_method": false, "net_moment_μB_per_formula_unit": 7.02, "magnetisation_T": 0.19, "site_moments_μB": {"Mn1": 2.61, "Mn2": 2.53, "Mn3": -2.5, "Mn4": -2.51, "Mn5": 2.61, "Fe": 3.41, "O8": 0.03}, "spin_polarisation_at_fermi_level_percent": 68, "list_of_orders": [{"order": "the ground state's order (spins opposed in all of the Mn4–Mn5 pairs at 3.71 Å, none of the Fe–Mn1 pairs at 3.71 Å, all of the Mn2–Mn3 pairs at 3.71 Å and all of the Mn2–Mn4 pairs at 3.73 Å)", "energy_meV_per_magnetic_atom": -22}, {"order": "spins opposed in all of the Mn4–Mn5 pairs at 3.71 Å, none of the Fe–Mn1 pairs at 3.71 Å, none of the Mn2–Mn3 pairs at 3.71 Å and none of the Mn2–Mn4 pairs at 3.73 Å", "energy_meV_per_magnetic_atom": -19.6}, {"order": "spins opposed in half of the Mn4–Mn5 pairs at 3.71 Å, none of the Fe–Mn1 pairs at 3.71 Å, none of the Mn2–Mn3 pairs at 3.71 Å and half of the Mn2–Mn4 pairs at 3.73 Å", "energy_meV_per_magnetic_atom": -17.4}, {"order": "parallel spins", "energy_meV_per_magnetic_atom": 0}, {"order": "spins opposed in all of the Mn4–Mn5 pairs at 3.71 Å, all of the Fe–Mn1 pairs at 3.71 Å, all of the Mn2–Mn3 pairs at 3.71 Å and all of the Mn2–Mn4 pairs at 3.73 Å", "energy_meV_per_magnetic_atom": 14.7}, {"order": "Fe opposed to Mn (spins opposed in none of the Mn4–Mn5 pairs at 3.71 Å, all of the Fe–Mn1 pairs at 3.71 Å, none of the Mn2–Mn3 pairs at 3.71 Å and none of the Mn2–Mn4 pairs at 3.73 Å)", "energy_meV_per_magnetic_atom": 31}]}, "ground_state": {"method": "r²SCAN+U", "program": "dft", "energy_above_hull_meV_per_atom": 43}, "notes_on_the_results": {"notes": ["By their coarse meshes of k-points, the list's energies can be several meV off.", "The magnetic order is undecided, since the lowest states are too close to rank with confidence. One of them has a net moment of 1.0 μB per formula unit, and the values are for another. Spins are opposed in all of the Mn2–Mn3 pairs at 3.70 Å and in all of the Mn4–Mn5 pairs at 3.70 Å. The pairs that O bridges at over 140° are Mn–O–Mn at 3.70 to 3.81 Å (159 to 170°), all opposed; and Fe–O–Mn at 3.70 to 3.80 Å (161 to 169°), all parallel.", "This is the lowest state found from 63 collinear starts. The list's distances and energies, per Mn or Fe atom, are from rougher runs with fewer k-points, on the structure relaxed from parallel spins. With the two compared states relaxed and with the full k-points, this state lies 29 meV per Mn or Fe atom below parallel spins. The list leaves out further states, from −16.9 up.", "The electrons with a U may settle in several states, and this is the lowest that a search found in this cell.", "The minority spin has a gap of 1.03 eV, with the Fermi level within 0.05 eV of its lower edge.", "The crystal comes out as a metal with its U, which suits insulators: a U favours moments, and an order of charges or orbitals that would open a gap can be missed."]}}